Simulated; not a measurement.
{"property": "segregation of a dopant, solute or vacancy to a planar fault", "host": "Pt", "host_structure": "fcc", "fault": "intrinsic stacking fault on (1 1 1)", "guest": "Cd on a site of Pt", "series": ["Guests on sites of Pt at the intrinsic stacking fault on (1 1 1) in fcc Pt"], "definition": "A segregation energy is that of the cell with the guest at a site, less that with it at the reference, 12.6 Å from the fault's middle. A negative one means that the fault binds the guest.", "method": "r²SCAN, with plane waves and PAW, in a fixed periodic cell of 132 sites, in which the faults lie 25 Å apart and the guest 9.7 Å from its images. The learned potential PET-MAD, which knows no charge, relaxed 15 starts, with the guest or its neighbours pushed off each site. r²SCAN relaxed every atom, from each ideal site, keeping each start's symmetry. The plane waves faded out smoothly about a cutoff of 570 eV, with Gaussian smearing of 0.2 eV, and energies are taken to zero width. It was relaxed on 4×4×1 k-points, and its energy is on 7×7×2. The DFT code's search for lower electronic states ran on each final structure, on the coarser mesh, and included magnetic ones. PBEsol and RPBE repeated the main sites as single points on r²SCAN's structures, at 330 and 330 eV. The structures were scaled by 0.994 for PBEsol and 1.013 for RPBE, which brings the pure host to that functional's own volume. There is no spin–orbit coupling, and no vibration or temperature. Neighbours are listed out to 3.40 Å, or to 1.22 times the nearest one's distance if that is more.", "known_errors": "No segregation energy has been checked directly. The changes that they imply in an intrinsic fault's energy missed their check against four measured alloys of Cu and Ag, with 5 to 10% of solute: all fell, as measured, but the median error was 75% (8 mJ/m²), and the three of Cu fell too far. Wider or longer cells, or denser k-meshes, moved the energies of ten substitutional solutes in nonmagnetic elemental metals by 0.005 eV (5%) on average, and at most by 0.02. Larger cells weren't tried in compounds. A search with three times the starts and no symmetry changed one of 13 cases drawn at random, none of them an interstitial, by over 0.01 eV. That was Ni in TiN, by 0.06, which can leave its site in several directions. A metal's expansion is an estimate, corrected by the finer mesh's stress and a guessed stiffness, and can differ by 0.05 Å from its relaxed structure's.", "segregation_energy_on_the_site_nearest_the_fault's_middle_eV": {"r2SCAN": -0.11, "PBEsol": -0.111, "RPBE": -0.111}, "agreement": "The methods agree on the sign. They span 0.001, or 1% of their mean size.", "sites": [{"height_ang": -1.17, "segregation_energy_eV": {"r2SCAN": -0.11, "PBEsol": -0.111, "RPBE": -0.111}, "r2SCAN": {"without_the_guest": {"stacking": "hexagonal", "neighbours_ang": "6 Pt at 2.787, 3 Pt at 2.806, 3 Pt at 2.832", "bader_charge_e": -0.01}, "neighbours_ang": "6 Pt at 2.807, 3 Pt at 2.829, 3 Pt at 2.838", "move_off_the_site_ang": 0.04, "bader_charge_e": 0.75, "segregation_on_the_coarser_mesh_eV": -0.099}}, {"height_ang": -3.46, "segregation_energy_eV": {"r2SCAN": -0.089, "PBEsol": -0.078, "RPBE": -0.077}, "r2SCAN": {"without_the_guest": {"stacking": "cubic", "neighbours_ang": "3 Pt at 2.781, 6 Pt at 2.787, 3 Pt at 2.806", "bader_charge_e": 0.01}, "neighbours_ang": "6 Pt at 2.798, 3 Pt at 2.808, 3 Pt at 2.822", "move_off_the_site_ang": 0.05, "bader_charge_e": 0.76, "segregation_on_the_coarser_mesh_eV": -0.091}}, {"height_ang": -5.73, "segregation_energy_eV": {"r2SCAN": -0.003}, "r2SCAN": {"without_the_guest": {"stacking": "cubic", "neighbours_ang": "6 Pt at 2.783, 6 Pt at 2.787", "bader_charge_e": 0.0}, "neighbours_ang": "12 Pt at 2.797", "move_off_the_site_ang": 0.0, "bader_charge_e": 0.76, "segregation_on_the_coarser_mesh_eV": -0.018}}, {"height_ang": -10.28, "segregation_energy_eV": {"r2SCAN": 0.002}, "r2SCAN": {"without_the_guest": {"stacking": "cubic", "neighbours_ang": "12 Pt at 2.787", "bader_charge_e": 0.0}, "neighbours_ang": "6 Pt at 2.797, 6 Pt at 2.804", "move_off_the_site_ang": 0.0, "bader_charge_e": 0.76, "segregation_on_the_coarser_mesh_eV": -0.002}}, {"height_ang": -12.56, "role": "the reference", "stands_at_eV": 0.0, "r2SCAN": {"without_the_guest": {"stacking": "cubic", "neighbours_ang": "12 Pt at 2.787", "bader_charge_e": 0.0}, "neighbours_ang": "6 Pt at 2.797, 6 Pt at 2.805", "move_off_the_site_ang": 0.0, "bader_charge_e": 0.76}}], "change_in_the_fault's_energy_for_each_percent_of_those_sites_mJ_per_m2": {"about": "It's an estimate for dilute guests spread at random, with no segregation. One part sums the energies on the 6 atomic planes of Pt nearest the fault, and is uncertain by about 0.7, from the reference alone. The other is from the fault's own stress, as each per cent changes the lattice by +0.06%, taken as alike along all axes.", "r2SCAN": -7.2, "its_parts": {"from_the_sites": -9.6, "from_the_lattice": 2.4}}, "relaxation_volume_at_the_reference_from_the_cell's_pressure_r2SCAN_ang3": 2.8, "clean_fault_r2SCAN": {"energy_mJ_per_m2": 336, "expansion_along_the_normal_ang": 0.08, "volume_for_each_site_ang3": 15.36}, "perfect_crystal_r2SCAN": {"space_group": "Fm-3m (225)", "unstrained_cell_to_which_the_indices_refer": {"a_ang": 3.942, "b_ang": 3.942, "c_ang": 3.942, "alpha": 90.0, "beta": 90.0, "gamma": 90.0}, "bulk_modulus_at_fixed_shape_and_sites_GPa": 271}, "structures_r2SCAN": {"about": "The atoms are those nearest the guest, in Å from it, with z along the fault's normal.", "cell_ang": [[8.361, -4.827, 0.0], [0.0, 9.655, 0.0], [0.0, 0.0, 25.116]], "at_a_height_of_-1.17_ang": ["Cd 0.000 0.000 0.000", "Pt 1.403 2.431 -0.042", "Pt 2.807 -0.001 -0.042", "Pt -1.404 -2.430 -0.042", "Pt 1.404 -2.430 -0.042", "Pt -2.807 -0.001 -0.042", "Pt -1.403 2.431 -0.042", "Pt 1.422 0.821 2.304", "Pt 0.000 -1.642 2.304", "Pt -1.422 0.821 2.304", "Pt 1.396 0.806 -2.336", "Pt 0.000 -1.612 -2.336", "Pt -1.396 0.806 -2.336", "Pt -2.777 -1.603 2.284", "Pt 2.777 -1.603 2.284", "Pt 0.000 3.206 2.284", "Pt -2.788 -1.610 -2.342", "Pt 2.788 -1.610 -2.342", "Pt 0.000 3.220 -2.342", "Pt 0.000 0.000 4.581", "Pt 4.180 2.413 -0.050", "Pt 0.000 -4.827 -0.050", "Pt -4.180 2.413 -0.050", "Pt 1.394 -4.032 2.286", "Pt -2.794 3.223 2.286", "Pt 2.782 3.215 -2.352", "Pt 4.176 0.802 -2.352", "Pt -1.393 -4.017 -2.352", "Pt 1.393 -4.017 -2.352", "Pt -4.176 0.802 -2.352"], "at_the_reference": ["Cd 0.000 0.000 0.000", "Pt 1.399 2.423 0.000", "Pt 2.797 0.000 0.000", "Pt -1.399 -2.423 0.000", "Pt 1.399 -2.423 0.000", "Pt -2.797 0.000 0.000", "Pt -1.399 2.423 0.000", "Pt 1.401 0.809 -2.291", "Pt -1.401 -0.809 2.291", "Pt 1.401 -0.809 2.291", "Pt 0.000 -1.618 -2.291", "Pt 0.000 1.618 2.291", "Pt -1.401 0.809 -2.291", "Pt 2.788 1.610 2.276", "Pt -2.788 -1.610 -2.276", "Pt 0.000 -3.219 2.276", "Pt 2.788 -1.610 -2.276", "Pt -2.788 1.610 2.276", "Pt 0.000 3.219 -2.276", "Pt -4.178 -0.802 2.280", "Pt 2.783 3.217 -2.280", "Pt -2.783 -3.217 2.280", "Pt 4.178 0.802 -2.280", "Pt -1.395 -4.019 -2.280", "Pt 2.783 -3.217 2.280", "Pt 1.395 -4.019 -2.280", "Pt 4.178 -0.802 2.280", "Pt -4.178 0.802 -2.280", "Pt -1.395 4.019 2.280", "Pt -2.783 3.217 -2.280"]}, "run_times": ["r²SCAN relaxation of the perfect crystal, in the DFT code (1 atoms): 16 s on 8 vCPUs (AMD EPYC).", "r²SCAN relaxation of a fault, with single points of it and of the perfect crystal, in the DFT code (11 atoms): 445 s on 16 vCPUs (AMD EPYC).", "a search of a guest's sites and forms on the learned potential PET-MAD (132 atoms): 80 s on 16 vCPUs (AMD EPYC).", "r²SCAN runs of the wide cell without a guest, in the DFT code, 2 runs (132 atoms): 147 to 540 s each on 16 vCPUs (AMD EPYC, Intel Xeon 6975P-C).", "r²SCAN relaxation and single point of a guest at one site, in the DFT code, 5 runs (132 atoms): 2,079 to 4,015 s each on 16 vCPUs (AMD EPYC, Intel Xeon).", "PBEsol search for the perfect crystal's volume, in the DFT code (1 atoms): 5 s on 8 vCPUs (AMD EPYC).", "PBEsol single points on r²SCAN's structures, in the DFT code, 3 runs (132 atoms): 330 to 1,052 s each on 16 vCPUs (AMD EPYC 9755, Intel Xeon 6975P-C).", "RPBE search for the perfect crystal's volume, in the DFT code (1 atoms): 5 s on 8 vCPUs (AMD EPYC).", "RPBE single points on r²SCAN's structures, in the DFT code, 3 runs (132 atoms): 479 to 1,099 s each on 16 vCPUs (AMD EPYC 9755, Intel Xeon)."]}